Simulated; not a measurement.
{"property": "energy of a planar fault", "host": "Si", "host_structure": "diamond-cubic", "fault": "intrinsic stacking fault on (1 1 1)", "condition": "−3% of normal strain", "series": ["The intrinsic stacking fault on (1 1 1) in diamond-cubic Si, by normal strain"], "definition": "The energy is the excess over the perfect crystal, for each unit of the fault's area. The strain lies along the normal, with the plane's lattice held. Every functional's energy is at r²SCAN's constant normal stress, and counts the work done against that, which is most of the strain's effect, so their agreement on it says little.", "method": "r²SCAN, with plane waves and PAW, in a periodic cell of 34 atoms with no vacuum, and one fault in its 52 Å. The stacking defines the structure, so none was searched for. The atoms and the cell relaxed along the normal, keeping the threefold symmetry. The plane waves faded out smoothly about a cutoff of 300 eV, with Gaussian smearing of 0.01 eV, and energies are taken to zero width. It was relaxed on 7×7×1 k-points, and its energy is on 12×12×1. The DFT code's search for lower electronic states ran on each final structure, and included magnetic ones. HSE06, PBEsol and LDA repeated it as single points on r²SCAN's structures, at 300, 300 and 300 eV. The structures were scaled by 0.998 for PBEsol and 0.992 for LDA, which brings the pure host to that functional's own volume. HSE06 took the coarser mesh, and its energies add r²SCAN's change from that to the finer one. TASK gave band edges alone. There is no spin–orbit coupling, and no vibration or temperature. Neighbours are listed out to 2.88 Å, or to 1.22 times the nearest one's distance if that is more.", "known_errors": "Against measured intrinsic, I2 and single Shockley faults in 20 semiconductors, the median error was 10% (6 mJ/m²) in r²SCAN, 11% in HSE06, 18% in PBEsol and 29% in LDA. r²SCAN missed by a factor of 1.7 to 4.6 in ZnO, where it was low, and in GaN, InN, BeO, ZnS and ZnSe, where it was high. Other stackings' energies weren't checked. Cells half as long again moved 14 faults' energies by 1.2 mJ/m² (0.5%) on average, and at most by 9 (2.5%). The effect of strain or of carriers hasn't been checked against measurements.", "fault_energy_mJ_per_m2": {"r2SCAN": 86.8, "HSE06": 81.9, "PBEsol": 62.3, "LDA": 64.8}, "agreement": "The methods agree on the sign. They span 24.5, or 33% of their mean size.", "band_edges": {"about": "These are one-electron levels of the repeated cell, with no exciton. Each shift is from the perfect crystal's edge, aligned by the atoms' potentials midway between faults, and a narrowing over the gap means that the bands overlap. r²SCAN looked for the edges at the crystal's valleys and along lines of the plane's zone, and the other functionals took its best k-points, which are in the cell's first two reciprocal vectors. A share is a level's within 4 Å of a fault's middle, where 18% of the atoms lie. A level that the fault binds weakly or repels depends on the faults' spacing. A shift away from the gap comes from the repetition, and a lone fault has none. Against 12 measured falls of an exciton's energy at stacking faults, HSE06's narrowing had a median error of 23% (0.03 eV). It was within 15% for six of seven faults in 4H-SiC and 78% too large for the (4,1) fault, and 31 to 52% too small in GaN, ZnO and GaAs. Other boundaries' levels weren't checked. Cells half as long again moved five narrowings by 0.02 eV (14%) on average, and more than doubled 3C-SiC's, which is polar.", "HSE06": {"perfect_gap_eV": 0.846, "narrowing_eV": -0.003, "last_filled_level": {"shift_eV": -0.011, "share_near_a_fault": 0.16, "k_in_the_plane": [0.0, 0.0]}, "first_empty_level": {"shift_eV": -0.008, "share_near_a_fault": 0.41, "k_in_the_plane": [0.5, 0.0]}}, "r2SCAN": {"perfect_gap_eV": 0.481, "narrowing_eV": 0.0, "last_filled_level": {"shift_eV": -0.011, "share_near_a_fault": 0.16, "k_in_the_plane": [0.0, 0.0]}, "first_empty_level": {"shift_eV": -0.011, "share_near_a_fault": 0.44, "k_in_the_plane": [0.5, 0.0]}}, "TASK": {"perfect_gap_eV": 0.696, "narrowing_eV": -0.022, "last_filled_level": {"shift_eV": -0.013, "share_near_a_fault": 0.16, "k_in_the_plane": [0.0, 0.0]}, "first_empty_level": {"shift_eV": 0.009, "share_near_a_fault": 0.37, "k_in_the_plane": [0.5, 0.0]}}, "agreement_on_the_narrowing": "A method is within 0.01 of zero, so the sign is unsure. They span 0.022, or 264% of their mean size."}, "at_the_fault_r2SCAN": {"energy_for_each_cell_of_the_plane_meV": 69.5, "area_of_that_cell_ang2": 12.84, "on_the_coarser_mesh_mJ_per_m2": 88.6, "expansion_along_the_normal_ang": 0.056, "layers_by_cubic_or_hexagonal_stacking": "cccccccchhccccccc", "nearest_inequivalent_atoms": [{"element": "Si", "height_ang": -3.45, "stacking": "cubic", "neighbours_ang": "1 Si at 2.312, 3 Si at 2.343", "bader_charge_e": 0.01}, {"element": "Si", "height_ang": -2.71, "stacking": "hexagonal", "neighbours_ang": "1 Si at 2.332, 3 Si at 2.343", "bader_charge_e": -0.01}, {"element": "Si", "height_ang": -0.37, "stacking": "hexagonal", "neighbours_ang": "1 Si at 2.332, 3 Si at 2.345", "bader_charge_e": -0.01}]}, "perfect_crystal_r2SCAN": {"space_group": "Fd-3m (227)", "unstrained_cell_to_which_the_indices_refer": {"a_ang": 5.444, "b_ang": 5.444, "c_ang": 5.444, "alpha": 90.0, "beta": 90.0, "gamma": 90.0}, "bulk_modulus_at_fixed_shape_and_sites_GPa": 97, "unstrained_gap_eV": 0.77, "stress_xx_yy_zz_GPa_tension_positive": [-1.5, -1.5, -6.5], "atoms": [{"element": "Si", "neighbours_ang": "1 Si at 2.314, 3 Si at 2.341", "bader_charge_e": 0.0}]}, "structure_r2SCAN": {"space_group": "P-3m1 (164)", "cell_ang": [[3.85, 0.0, 0.0], [1.925, 3.334, 0.0], [0.0, 0.0, 51.891]], "atoms_ang": ["Si 0.000 0.000 -0.026", "Si 0.000 0.000 2.287", "Si 3.850 2.223 3.023", "Si 3.850 2.223 5.336", "Si 1.925 1.111 6.072", "Si 1.925 1.111 8.385", "Si 0.000 0.000 9.121", "Si 0.000 0.000 11.434", "Si 3.850 2.223 12.170", "Si 3.850 2.223 14.483", "Si 1.925 1.111 15.219", "Si 1.925 1.111 17.532", "Si 0.000 0.000 18.267", "Si 0.000 0.000 20.581", "Si 3.850 2.223 21.315", "Si 3.850 2.223 23.628", "Si 1.925 1.111 24.369", "Si 1.925 1.111 26.702", "Si 3.850 2.223 27.450", "Si 3.850 2.223 29.782", "Si 1.925 1.111 30.524", "Si 1.925 1.111 32.836", "Si 0.000 0.000 33.570", "Si 0.000 0.000 35.884", "Si 3.850 2.223 36.619", "Si 3.850 2.223 38.933", "Si 1.925 1.111 39.668", "Si 1.925 1.111 41.982", "Si 0.000 0.000 42.717", "Si 0.000 0.000 45.031", "Si 3.850 2.223 45.766", "Si 3.850 2.223 48.080", "Si 1.925 1.111 48.815", "Si 1.925 1.111 51.129"]}, "run_times": ["r²SCAN relaxation of the perfect crystal, in the DFT code (2 atoms): 6 s on 8 vCPUs (AMD EPYC).", "r²SCAN relaxation of a fault, with single points of it and of the perfect crystal, in the DFT code (34 atoms): 79 s on 16 vCPUs (AMD EPYC).", "HSE06 single points on r²SCAN's structures, in the DFT code (34 atoms): 16 s on one H100.", "PBEsol search for the perfect crystal's volume, in the DFT code (2 atoms): 4 s on 8 vCPUs (AMD EPYC).", "PBEsol single points on r²SCAN's structures, in the DFT code (34 atoms): 42 s on 16 vCPUs (AMD EPYC).", "LDA search for the perfect crystal's volume, in the DFT code (2 atoms): 4 s on 8 vCPUs (AMD EPYC).", "LDA single points on r²SCAN's structures, in the DFT code (34 atoms): 31 s on 16 vCPUs (AMD EPYC).", "TASK single points on r²SCAN's structures, in the DFT code (34 atoms): 94 s on 16 vCPUs (AMD EPYC)."]}